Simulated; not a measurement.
{"formula": "Cs2NaTmBr6", "space_group": "Fm-3m", "property": "band gap", "method": {"name": "HSE06, without phonons or spin–orbit coupling", "program": "our DFT code"}, "notes": ["Real 4f levels can lie within the gap, and absorb light below it.", "The remaining notes are on the crystal's structure and ground state.", "Tm is calculated as trivalent, with its 4f electrons held in the core, so their moment and levels are left out. Its PAW file is pslibrary's, regenerated with an added f projector that was set by agreement with VASP.", "Tm's empty 4f level may really lie below the conduction band, and narrow the gap."], "structure": {"cell": {"a": 11.139}, "sites": [["Cs", "8c", 0.25, 0.25, 0.25], ["Na", "4a", 0, 0, 0], ["Tm", "4b", 0.5, 0.5, 0.5], ["Br", "24e", 0.2551, 0, 0]], "relaxed_in": "r²SCAN+rVV10", "starting_structure": "a calculated one from the Open Quantum Materials Database"}, "values": {"band_gap_eV": 5.68, "gap_type": "direct", "valence_top_at": "Γ", "conduction_bottom_at": "Γ", "least_direct_gap_eV": 5.68}, "ground_state": {"method": "r²SCAN+rVV10", "program": "our DFT code", "energy_above_hull_meV_per_atom": 0, "band_gap_eV": 4.95, "magnetic_order_without_4f_moments": "none"}, "notes_on_the_results": {"on_the_method": {"known_error": "In our tests on ten ionic halides to which it gave 4 to 6 eV, HSE06 was 1.1 to 2.6 eV narrower than the measured band gap."}}, "run_times": {"this_property": ["Our DFT code, HSE06 single point with band energies (10 atoms, 16 k-points, bands at 2 k-points): 27 s on 16 vCPUs (Intel Xeon)."]}}